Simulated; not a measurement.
{"formula": "Co2Mn3O8", "space_group": "Pmn2_1", "property": "band gap and magnetic moments under pressure", "method": {"name": "r²SCAN+U (U = 2.3 eV on Co and 1.7 eV on Mn), from cells of slightly less and more volume with the shape and atoms relaxed, at 0 K", "program": "dft", "known_error": "In our tests of r²SCAN on nine mostly stiff crystals without moments, the gap's dE/d ln V was on average 1.0 eV from the measured one and its dE/dP 7 meV per GPa, though a soft crystal's error per GPa can be many times that, and those tests say nothing of a magnet's slopes."}, "notes": ["The remaining notes are on the crystal's structure and ground state.", "In our tests on oxides, the gap in r²SCAN with a U missed measured ones by 0.5 eV on average, and was about as often too wide as too narrow.", "r²SCAN+U can choose the wrong magnetic order, or give one to a crystal that really has none."], "values": {"gap_slope_with_pressure_meV_per_GPa": 6.3, "gap_slope_with_log_volume_eV": -1.01, "least_direct_gap_slope_with_log_volume_eV": -1.07, "log_moment_slope_with_log_volume": 0.35, "hydrostatic_bulk_modulus_GPa": 161}, "structure": {"cell": {"a": 5.745, "b": 4.915, "c": 9.324}, "sites": [["Co", "2a", 0, 0.1712, 0], ["Co", "2a", 0, 0.173, 0.3958], ["Mn", "2a", 0, 0.8235, 0.6826], ["Mn", "4b", 0.2405, 0.6667, 0.1846], ["O", "2a", 0, 0.1582, 0.7901], ["O", "2a", 0, 0.493, 0.5771], ["O", "2a", 0, 0.5411, 0.0706], ["O", "2a", 0, 0.8099, 0.2929], ["O", "4b", 0.2216, 0.016, 0.5657], ["O", "4b", 0.237, 0.655, 0.7881]], "relaxed_in": "r²SCAN+U (U = 2.3 eV on Co and 1.7 eV on Mn)", "starting_structure": "a measured one from the Crystallography Open Database"}, "ground_state": {"method": "r²SCAN+U", "program": "dft", "energy_above_hull_meV_per_atom": 0, "band_gap_eV": 1.53, "magnetic_order": "ferrimagnetic"}, "notes_on_the_results": {"notes": ["With 2% less and more volume (steps of 0.02 in ln V), and the shape and atoms relaxed, in the same magnetic order, the pressure changes by +3.37 and −3.06 GPa, which is a bulk modulus of 161 GPa. Each 1% of volume changes a by 0.23%, b by 0.25% and c by 0.53%.", "The r²SCAN+U gap changes by +21 meV when squeezed and by −19 meV when stretched, so dE/d ln V is −1.01 eV and dE/dP is 6.3 meV per GPa.", "The least direct gap changes by +22 meV when squeezed and by −21 meV when stretched, so its dE/d ln V is −1.07 eV and its dE/dP is 6.7 meV per GPa.", "The integral of the spin density's size, which is 1.17 μB per atom, changes by −0.69% when squeezed and by +0.69% when stretched, so d ln m/d ln V is 0.35. The net moment doesn't change."]}, "run_times": {"this_property": ["r²SCAN+U relaxation in a fixed cell, 6 runs (26 atoms, 144 k-points, spin-polarised): from 47 s (1 step) to 2.7 min (5 steps) on 16 vCPUs (AMD EPYC), summing to 11 min.", "r²SCAN+U single point with band energies, 3 runs (26 atoms, 144 k-points, spin-polarised): from 52 s (bands at 64 k-points) to 69 s (bands at 76 k-points) on 16 vCPUs (AMD EPYC), summing to 3.0 min.", "Together these used 3.6 vCPU-hours."]}}